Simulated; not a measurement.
{"formula": "SrCaNi", "space_group": "P2_1/m", "property": "electric field gradients and quadrupole couplings", "method": {"name": "r²SCAN+rVV10", "program": "our DFT code", "known_error": "These runs use our DFT code's usual PAW data, as the ground state did."}, "notes": ["The gradients are for atoms at rest. Vzz is the tensor's principal value of largest size. A coupling is the size of eQVzz/h, for the isotope's tabulated quadrupole moment Q (Stone, IAEA, INDC(NDS)-0833, 2021).", "The gradients are those of the magnetic state, whose order, uneven filling of the orbitals or slight distortion can give a site a gradient or an asymmetry that the structure's symmetry forbids. Where it makes a site's atoms differ, the largest is given. An NQR line leaves out the hyperfine field of that order, which would split it."], "caution": "Some of these results are doubtful; see the notes after them.", "structure": {"cell": {"a": 5.901, "b": 4.094, "c": 8.075, "beta": 100.32}, "sites": [["Sr", "2e", 0.205, 0.25, 0.325], ["Ca", "2e", 0.3275, 0.25, 0.851], ["Ni", "2e", 0.9034, 0.25, 0.975]], "relaxed_in": "r²SCAN+rVV10", "starting_structure": "a calculated one from the Alexandria database"}, "values": {"sites": {"Sr": {"Vzz_1e21_V_per_m2": -4.98, "asymmetry": 0.39, "isotope": "87Sr", "quadrupole_coupling_size_MHz": 36.7, "highest_NQR_line_MHz": 6.05}, "Ca": {"Vzz_1e21_V_per_m2": -2.08, "asymmetry": 0.8, "Vzz_axis": "towards a neighbouring Ni", "isotope": "43Ca", "quadrupole_coupling_size_MHz": 2.06, "highest_NQR_line_MHz": 0.411}, "Ni": {"Vzz_1e21_V_per_m2": -0.66, "asymmetry": 0.51, "isotope": "61Ni", "quadrupole_coupling_size_MHz": 2.57, "highest_NQR_line_MHz": 1.34}}}, "ground_state": {"method": "r²SCAN+rVV10", "program": "our DFT code", "energy_above_hull_meV_per_atom": 44, "magnetic_order": "antiferromagnetic"}, "notes_on_the_results": {"notes": ["The gradient at Ni is less sure than the known error says. In our repeats of gradients over 0.3 × 10²¹ V/m² that passed our other checks, our DFT code's and VASP's sizes differed by over a quarter at 17 of 48 sites of Ni, against 4% of the sites of most other elements.", "At Sr and Ni, a coarser mesh of k-points may change the gradient by up to a quarter, or by 0.04 × 10²¹ V/m² where it is small.", "The remaining notes are on the crystal's structure and ground state.", "Only some starts reach its moments, and DFT often gives such a metal moments that the real one lacks, so this one's may not be real."]}, "run_times": {"this_property": ["Our DFT code, r²SCAN+rVV10 single point with electric field gradients (12 atoms, 480 k-points, spin-polarised): 1.9 min on 16 vCPUs (Intel Xeon).", "Our DFT code, r²SCAN+rVV10 single point with electric field gradients on a coarser k-mesh as a check (12 atoms, 240 k-points, spin-polarised): 2.2 min on 16 vCPUs (Intel Xeon).", "Together these used 65 vCPU-minutes."]}}